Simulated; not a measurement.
{"formula": "Rb3Nb2Br9", "space_group": "P6_3/mmc", "property": "surface energy and band edges", "of": {"face": "(0 0 0 1)", "termination": "Rb, with 3 Br at 0.36 Å beneath it as cut"}, "method": {"name": "r²SCAN+rVV10 on a slab, with HSE06 for the band edges that are marked so", "program": "dft", "known_error": "Magnets with a gap are untested, and on ten faces of other crystals ionisation energies were on average 0.8 eV too low in r²SCAN and 0.4 eV off in HSE06, and up to 1.7 and 1.1 too low."}, "notes": ["The slab was started in the crystal's magnetic order, and no other was tried at the face.", "The moments are sizes, for each element's outermost atoms, however deep those lie. Each is within a sphere whose radius is about 0.4 of its atom's shortest bond, so a change in that bond at the face changes the value by that alone.", "The cut breaks 12.1 Rb–Br (3.57 Å) bonds per nm², for the two new faces together.", "The slab's atoms weren't shaken in DFT, so any distortion that orders the orbitals at the face may have been missed. In our tests with a U on six faces whose ions have a choice of orbitals, shaking lowered two surface energies, by 12 and 23%.", "The slab is bare and stoichiometric. A learned potential (PET-OMat) chose its cut and starting positions, from which r²SCAN+rVV10 relaxed it, with its middle held. A reconstruction may have been missed.", "The remaining notes are on the crystal's structure and ground state.", "Without a U, the gap in r²SCAN+rVV10 of a compound with moments on an open d shell can be several times too narrow.", "r²SCAN+rVV10 can choose the wrong magnetic order, or give one to a crystal that really has none."], "caution": "Some of these results are doubtful; see the notes after them.", "structure": {"cell": {"a": 7.578, "c": 17.659}, "sites": [["Rb", "2b", 0, 0, 0.25], ["Rb", "4f", "1/3", "2/3", 0.0706], ["Nb", "4f", "1/3", "2/3", 0.6741], ["Br", "6h", 0.4903, 0.9806, 0.25], ["Br", "12k", 0.17, 0.34, 0.5908]], "relaxed_in": "r²SCAN+rVV10", "starting_structure": "a measured one from the Crystallography Open Database", "slab": {"atoms": 112, "thickness_A": 35.3, "surface_cell": {"a": 7.58, "b": 13.12, "gamma": 90.0}}}, "values": {"surface_energy_J_per_m2": 0.19, "ionisation_energy_eV": 4.5, "electron_affinity_eV": 3.8, "ionisation_energy_hse06_eV": 4.83, "electron_affinity_hse06_eV": 3.67, "gap_at_face_eV": 0.7, "tensile_surface_stress_averaged_over_directions_N_per_m": 0.1, "outer_atoms_move_out_from_slab_middle_A": {"Rb": -0.23}, "moment_within_spheres_of_topmost_atoms_μB": {"Nb": 0.59}, "their_moment_within_spheres_in_the_crystal_μB": {"Nb": 0.59}}, "ground_state": {"method": "r²SCAN+rVV10", "program": "dft", "energy_above_hull_meV_per_atom": 0, "magnetic_order": "antiferromagnetic"}, "notes_on_the_results": {"notes": ["Those differ slightly, which adds to the error of any difference between the runs, and can by itself fail a check."]}, "run_times": {"this_property": ["The learned potential PET-OMat, first guess at the structure, which DFT may not use (56 atoms): 9 s on 4 vCPUs (AMD EPYC).", "The learned potential PET-OMat, screening and relaxations of candidate slabs, 5 runs: from 8 s (at most 96 atoms) to 12 min (at most 200 atoms, 7 faces) on 16 vCPUs, summing to 20 min.", "r²SCAN+rVV10 relaxation in a fixed cell, 4 runs (6 k-points, spin-polarised, cell with vacuum): from 97 s (56 atoms, 7 steps) to 3.8 min (112 atoms, 5 steps) on 16 vCPUs (AMD EPYC), summing to 9.9 min.", "r²SCAN+rVV10 relaxation in a fixed cell, 2 runs (4 k-points, spin-polarised, cell with vacuum, 5 steps): 2.7 min (112 atoms) and 6.9 min (168 atoms) on 32 vCPUs (AMD EPYC).", "r²SCAN+rVV10 single point, 11 runs (spin-polarised): from 32 s (56 atoms, 3 k-points, cell with vacuum) to 3.9 min (112 atoms, 4 k-points, cell with vacuum) on 16 vCPUs (AMD EPYC), summing to 19 min.", "r²SCAN+rVV10 single point (168 atoms, 4 k-points, spin-polarised, cell with vacuum): 3.6 min on 32 vCPUs (AMD EPYC).", "r²SCAN+rVV10 single point with band energies, 4 runs (spin-polarised): from 20 s (56 atoms, 4 k-points, bands at 1 k-point) to 6.8 min (112 atoms, 12 k-points, bands at 14 k-points, cell with vacuum) on 16 vCPUs (AMD EPYC), summing to 14 min.", "r²SCAN+rVV10 single point with band energies (168 atoms, 4 k-points, bands at 10 k-points, spin-polarised, cell with vacuum): 5.9 min on 32 vCPUs (AMD EPYC).", "HSE06 single point with band energies (56 atoms, 4 k-points, bands at 2 k-points, spin-polarised): 2.4 min on 32 vCPUs (Intel Xeon).", "PBEsol+U single point (56 atoms, 2 k-points, spin-polarised): 79 s on 4 vCPUs (AMD EPYC).", "HSE06 single point (56 atoms, 4 k-points, spin-polarised): 12 min on 32 vCPUs (AMD EPYC).", "HSE06 single point, 2 runs (56 atoms, spin-polarised, cell with vacuum): 18 min (3 k-points) and 29 min (6 k-points) on 16 vCPUs.", "HSE06 single point, out of memory (112 atoms, 2 k-points, spin-polarised, cell with vacuum): 8 s on 16 vCPUs (AMD EPYC).", "Together these used 47 vCPU-hours.", "These runs were for 3 cuts of its faces together."]}}